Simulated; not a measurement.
{"formula": "AgAlI4", "space_group": "I-4", "property": "spin–orbit splittings at the band edges", "method": {"name": "r²SCAN with spin–orbit coupling", "program": "dft", "known_error": "In our tests on 11 semiconductors with no atom heavier than tellurium, r²SCAN's split-off energies were typically 5% under the measured ones (in Carrier and Wei, arXiv:cond-mat/0403409), while its gaps are usually too narrow, and its spin splittings have had only one test against measurement (Sakano et al., arXiv:1205.3005)."}, "notes": ["The bands, and so the gap, were made self-consistent with spin–orbit coupling, with no atom moved.", "The remaining notes are on the crystal's structure and ground state.", "r²SCAN+rVV10 puts Cu's and Ag's filled d levels too high, so such a compound's gap is typically 1 to 2 eV too narrow, and can close.", "With spin–orbit coupling a gap in r²SCAN+rVV10 is usually too narrow, so it needn't be nearer the real one than the gap without."], "structure": {"cell": {"a": 6.29, "c": 11.651}, "sites": [["Ag", "2a", 0, 0, 0], ["Al", "2c", 0, 0.5, 0.25], ["I", "8g", 0.2199, 0.2424, 0.3711]], "relaxed_in": "r²SCAN+rVV10", "starting_structure": "a calculated one, made by putting other elements into a structure from the Materials Project or the Crystallography Open Database and relaxing it with the learned potential PET-OMat"}, "values": {"r²SCAN_gap_without_the_coupling_eV": 3.58, "r²SCAN_gap_with_the_coupling_eV": 3.32, "valence_top_at": "Γ", "conduction_bottom_at": "Γ", "valence_spin_splitting_meV": 0, "valence_spin_splitting_coefficient_α_eV_Å": 0.06, "conduction_spin_splitting_meV": 0, "conduction_spin_splitting_coefficient_α_eV_Å": "under 0.05"}, "ground_state": {"method": "r²SCAN+rVV10", "program": "dft", "energy_above_hull_meV_per_atom": 0, "magnetic_order": "none"}, "notes_on_the_results": {"notes": ["Without the coupling, neither edge is a threefold level that lies clear of the other bands, so no split-off energy is given.", "Spins at the valence edge: the band's two branches lie within 1 meV of each other. Near Γ they part by 2αk, with a linear coefficient α of 0.06 eV Å across [0 0 1] and next to nothing along it. The spins turn the opposite way to k as k goes round the point, in Dresselhaus's pattern. Their component along any one axis makes up at most 50% of their squared length, with each direction of k weighted by its splitting squared. Rashba's pattern makes up 0% of the spins' squared length, with the same weights.", "Spins at the conduction edge: the band's two branches lie within 1 meV of each other. Near Γ they have no splitting that is linear in k, or one with a coefficient under 0.05 eV Å. The fit gives about 0.038, which is too small to be resolved here."]}, "run_times": {"this_property": ["r²SCAN single point, 2 runs (6 atoms): 8 s (36 k-points) and 20 s (200 k-points) on 4 vCPUs (Intel Xeon).", "r²SCAN single point with band energies, 2 runs (6 atoms, 36 k-points): 14 s (bands at 18 k-points) and 27 s (bands at 62 k-points) on 4 vCPUs (Intel Xeon).", "r²SCAN+SOC single point with band energies (6 atoms, 36 k-points, with a search for the band edges over many further k-points): 12 s on 16 vCPUs (AMD EPYC).", "Together these used 7.8 vCPU-minutes."]}}